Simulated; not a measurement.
{"formula": "Rh5Ir6Cu", "space_group": "Immm", "property": "plasma frequency and Fermi velocity", "method": {"name": "r²SCAN", "program": "The DFT code and BoltzTraP2 26.3.1", "known_error": "In our tests on 28 metals, its plasma frequencies missed the measured ones by 13% in the median and were mostly too high, most of all in the magnets Fe and FeSn, at 1.7 and 2.6 times the measured."}, "notes": ["BoltzTraP2 interpolated the bands from 11197 irreducible k-points. The sums over the Fermi surface are at 300 K, without spin–orbit coupling. The plasma frequency is Drude's, unscreened. All electrons are taken to have one mean free path λ, which isn't calculated. Correlations that make electrons heavier are left out."], "structure": {"cell": {"a": 3.809, "b": 7.617, "c": 11.436}, "sites": [["Rh", "2a", 0, 0, 0], ["Rh", "4i", 0, 0, 0.3323], ["Rh", "4j", 0.5, 0, 0.1684], ["Ir", "4h", 0, 0.2513, 0.5], ["Ir", "8l", 0, 0.2504, 0.1662], ["Cu", "2d", 0.5, 0, 0.5]], "relaxed_in": "r²SCAN", "starting_structure": "a calculated one from the Alexandria database"}, "values": {"plasma_frequency_eV": 4.59, "rms_fermi_velocity_1e5_m_per_s": 3.05, "resistivity_times_mean_free_path_1e-16_ohm_m2": 8.02, "lowest_plasma_frequency_eV": 4.16, "highest_plasma_frequency_eV": 4.8, "resistivity_times_mean_free_path_along_best_axis_1e-16_ohm_m2": 7.5, "resistivity_times_mean_free_path_along_worst_axis_1e-16_ohm_m2": 9.2}, "ground_state": {"method": "r²SCAN", "program": "dft", "energy_above_hull_meV_per_atom": 56, "magnetic_order": "none"}, "notes_on_the_results": {"notes": ["The plasma frequency is 4.80 eV along b, 4.79 along a and 4.16 along c, with a root mean square of 4.59. On their own k-mesh, these sums have 1.20 states per eV and atom at the Fermi level.", "The resistivity times λ is 7.50 × 10⁻¹⁶ Ω m² along b, 7.57 along a and 9.20 along c, with a harmonic mean of 8.02."]}, "run_times": {"this_property": ["r²SCAN single point with band energies, 28 runs (12 atoms, 288 k-points): from 10 s (bands at 78 k-points) to 3.0 min (bands at 861 k-points) on 16 vCPUs, summing to 23 min.", "BoltzTraP2, band interpolation and Boltzmann transport, 4 runs (12 atoms, 11 bands): from 4 s (78 irreducible k-points) to 12 s (1,319 irreducible k-points) on 4 vCPUs (AMD EPYC), summing to 28 s.", "BoltzTraP2, band interpolation and Boltzmann transport, 2 runs (12 atoms, 11 bands): 43 s (3,789 irreducible k-points) and 7.9 min (11,197 irreducible k-points) on 32 vCPUs.", "Together these used 11 vCPU-hours."]}}